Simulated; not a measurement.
{"formula": "K2DyNpO6", "space_group": "Fm-3m", "property": "band gap", "method": {"name": "HSE06, without phonons or spin–orbit coupling, but for the values that name the coupling", "program": "our DFT code", "known_error": "In our three tests on gaps that end in an empty f level, HSE06 without spin–orbit coupling lay 0 to 1.1 eV above the measured optical gap."}, "notes": ["HSE06's band edges were sought on its k-mesh, at points where the ground state's bands lie at or near their edges, and where its own levels pointed to a narrower gap. So a place that symmetry doesn't fix is usually taken from those bands, and is only rough.", "Real 4f levels can lie within the gap, and absorb light below it.", "Coordinates of k are in the reciprocal axes of the conventional cell.", "The remaining notes are on the crystal's structure and ground state.", "Dy is calculated as trivalent, with its 4f electrons held in the core, so their moment and levels are left out. Its PAW file is pslibrary's, regenerated with an added f projector that was set by agreement with VASP.", "The ground state's values with spin–orbit coupling are our DFT code's without it, plus the changes that VASP finds in r²SCAN, since our DFT code can't add it with our PAW files that hold 4f electrons in the core."], "caution": "The crystal's structure or ground state is in some doubt; see the notes after the results.", "structure": {"cell": {"a": 8.518}, "sites": [["K", "8c", 0.25, 0.25, 0.25], ["Dy", "4a", 0, 0, 0], ["Np", "4b", 0.5, 0.5, 0.5], ["O", "24e", 0.2635, 0, 0]], "relaxed_in": "r²SCAN", "starting_structure": "a calculated one from the Alexandria database"}, "values": {"band_gap_eV": 3.1, "gap_type": "direct", "valence_top_at": "near k = (0.4, 0.4, 0)", "conduction_bottom_at": "near k = (0.4, 0.4, 0)", "least_direct_gap_eV": 3.1, "band_gap_with_spin_orbit_eV": 2.75, "least_direct_gap_with_spin_orbit_eV": 2.75}, "ground_state": {"method": "r²SCAN", "program": "our DFT code", "energy_above_hull_meV_per_atom": 12, "band_gap_eV": 1.41, "band_gap_with_spin_orbit_eV": 1.05, "magnetic_order_without_4f_moments": "none"}, "notes_on_the_results": {"notes": ["The conduction bands are as low at Γ, to within 0.01 eV.", "The gap with spin–orbit coupling is HSE06's, less the 0.35 eV that the coupling takes from the gap in VASP's r²SCAN on this structure. That is only an estimate, and may be too wide, since VASP's band edges weren't searched for. The least direct gap with it is estimated in the same way. The coupling can't be added in our DFT code, since our PAW files with 4f electrons in the core are only scalar-relativistic.", "The remaining notes are on the crystal's structure and ground state.", "The ground state's band edges weren't searched for again with spin–orbit coupling, so its gap with that may be too wide."]}, "run_times": {"this_property": ["Our DFT code, HSE06 single point with band energies (10 atoms, 5×5×5 k-mesh, bands at 4 k-points): 74 s on 16 vCPUs (Intel Xeon)."]}}